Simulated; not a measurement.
{"formula": "SrNiIO6", "space_group": "C2", "property": "a calculation that gave no result", "of": {"calculation": "magnetocrystalline anisotropy", "settings": {"functional": "r2SCAN", "self-consistent": false}}, "method": {"name": "magnetocrystalline anisotropy, for the crystal as relaxed in r²SCAN", "program": "dft"}, "notes": ["The remaining notes are on the crystal's structure and ground state.", "r²SCAN can choose the wrong magnetic order, or give one to a crystal that really has none."], "caution": "The crystal's structure or ground state is in some doubt; see the notes after the results.", "structure": {"cell": {"a": 5.161, "b": 8.637, "c": 5.422, "beta": 91.46}, "sites": [["Sr", "2a", 0, 0, 0], ["Ni", "2b", 0, 0.6724, 0.5], ["I", "2b", 0, 0.3371, 0.5], ["O", "4c", 0.1216, 0.5077, 0.6946], ["O", "4c", 0.1726, 0.2009, 0.7109], ["O", "4c", 0.1935, 0.8225, 0.6864]], "relaxed_in": "r²SCAN", "starting_structure": "a calculated one from the Alexandria database"}, "ground_state": {"method": "r²SCAN", "program": "dft", "energy_above_hull_meV_per_atom": 0, "magnetic_order": "ferromagnetic", "kind_of_order_is_decided_in_this_method": false}, "notes_on_the_results": {"notes": ["The anisotropy is not settled, since second variation couldn't be solved, and self-consistent runs alone aren't made for an order of so low a symmetry. The finest k-mesh has 180 points, with a smearing of 0.05 eV.", "The remaining notes are on the crystal's structure and ground state.", "The magnetic order is undecided, since the lowest states are too close to rank with confidence.", "The gap depends on the order: in r²SCAN and on the same k-points, another state, with opposed spins and no net moment, has a gap that is 0.06 eV wider.", "Without a U, the gap in r²SCAN of a compound with moments on an open d shell can be several times too narrow."]}, "run_times": {"this_calculation": ["r²SCAN single point with force-theorem magnetic anisotropy, stopped by an error (9 atoms, 180 k-points, spin-polarised): 38 s on 16 vCPUs (Intel Xeon).", "r²SCAN single point (9 atoms, 180 k-points, spin-polarised): 62 s on 4 vCPUs (Intel Xeon).", "pymatgen, Ewald sums of magnetic dipoles: 1 s on 4 vCPUs (AMD EPYC).", "Together these used 14 vCPU-minutes."]}}